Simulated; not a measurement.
{"formula": "Sr4PtO6", "space_group": "R-3c", "property": "Bader charges", "method": {"name": "r²SCAN, with Bader's analysis of the density", "program": "our DFT code", "known_error": "In our tests on over 100 crystals, our DFT code's and VASP's mean charges of an element differed by 0.01 e in the median, and by about 0.3 e at most, in perchlorates, where our DFT code's match a calculation with all the electrons."}, "notes": ["Sites are numbered by element in the order of the structure's list, and are given only where an element's atoms differ by 0.05 e or more.", "A Bader charge is not an oxidation state: in a salt it's usually smaller, and in an alloy it also counts how the atoms share the space.", "Our own script averages the atoms' charges, and gives any maximum of the density on a bond between two like atoms of a non-metal or metalloid to those atoms.", "The values leave out spin–orbit coupling.", "The remaining notes are on the crystal's structure and ground state.", "In our tests on compounds of Rh, Ir, Pd, Pt or Au with oxygen or a halogen, the gap in r²SCAN was typically 30 to 50% narrower than HSE06's, which may itself be too wide."], "structure": {"cell": {"a": 9.748, "c": 11.912}, "sites": [["Sr", "6a", 0, 0, 0.25], ["Sr", "18e", 0.3679, 0, 0.25], ["Pt", "6b", 0, 0, 0], ["O", "36f", 0.0273, 0.1852, 0.4]], "relaxed_in": "r²SCAN", "starting_structure": "a measured one from the Crystallography Open Database"}, "values": {"mean_charges_e": {"Sr": 1.57, "Pt": 1.39, "O": -1.28}, "charges_of_unlike_sites_e": {"Sr1": 1.51, "Sr2": 1.59}, "mean_basin_volumes_Å3": {"Sr": 16.5, "Pt": 12.2, "O": 14.2}}, "ground_state": {"method": "r²SCAN", "program": "our DFT code", "energy_above_hull_meV_per_atom": 0, "magnetic_order": "none"}, "run_times": {"this_property": ["Our DFT code, r²SCAN single point with Bader charges (22 atoms, 128 k-points): 14 s on 4 vCPUs (AMD EPYC)."]}}